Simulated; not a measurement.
{"material": "amorphous Sb₁₆Te₅₇S₂₇", "nominal_atomic_percent": {"S": 27.0, "Sb": 16.0, "Te": 57.0}, "how_its_cells_were_made": "A learned potential (a NEP) cooled 6 melts of about 100 atoms (starting temperature 1200 K) at 0.7 K/ps, under 0.3 GPa, and another, PET-MAD, annealed them. VASP, in r²SCAN+rVV10 without spin, then relaxed each glass's atoms and volume at 0 K. The melts were cooled under a load, which was chosen to bring six trial glasses near their measured densities. So fast a quench leaves more disorder than a real glass has, and the composition may really crystallise or unmix.", "cell": "Number 5 of 6. One cell's values scatter about the glass's.", "atoms_in_the_cell": {"S": 27, "Sb": 16, "Te": 57}, "structure": {"method": "A learned potential's quench, last relaxed in r²SCAN+rVV10 by our DFT code.", "cubic_cell_side_angstrom": 14.905, "positions_angstrom": {"S": [[10.1, 12.24, 5.92], [10.12, 0.4, 7.96], [7.23, 0.72, 1.95], [0.28, 2.14, 7.49], [7.94, 12.9, 9.39], [10.16, 8.98, 7.95], [14.33, 3.61, 10.54], [1.57, 4.78, 5.6], [9.15, 2.83, 3.93], [8.63, 9.35, 4.59], [6.26, 6.16, 13.51], [6.34, 4.57, 5.84], [3.62, 2.02, 5.74], [1.72, 9.4, 13.52], [5.01, 10.54, 11.33], [3.89, 10.9, 1.06], [7.41, 14.76, 5.53], [4.17, 4.08, 2.96], [13.13, 13.79, 7.69], [5.33, 7.87, 2.61], [9.67, 5.9, 5.56], [2.92, 2.98, 9.81], [1.49, 11.91, 8.27], [2.42, 12.73, 11.91], [8.2, 12.28, 3.08], [10.86, 13.75, 11.23], [0.52, 0.27, 10.84]], "Sb": [[10.72, 9.81, 5.73], [8.72, 3.71, 6.31], [2.14, 3.0, 3.96], [5.61, 2.66, 4.44], [3.68, 8.41, 0.78], [1.7, 2.23, 11.79], [10.79, 13.03, 8.51], [0.99, 4.21, 8.69], [7.52, 12.25, 5.47], [2.18, 10.36, 11.25], [8.99, 0.38, 3.67], [8.56, 0.33, 9.88], [14.45, 11.98, 6.71], [7.61, 7.05, 4.96], [6.37, 13.33, 1.83], [13.76, 1.44, 9.4]], "Te": [[9.93, 10.73, 11.79], [13.09, 14.0, 4.14], [4.82, 10.74, 8.62], [0.71, 11.14, 14.86], [1.2, 7.79, 2.96], [11.9, 7.25, 3.31], [2.84, 5.53, 13.38], [12.2, 2.44, 2.1], [13.16, 11.15, 13.53], [13.66, 8.87, 1.89], [8.04, 2.99, 12.53], [8.37, 5.38, 9.09], [8.13, 6.44, 1.81], [8.11, 9.02, 0.82], [11.6, 5.02, 12.25], [3.0, 7.66, 7.89], [9.87, 1.48, 14.04], [13.46, 2.23, 4.52], [11.68, 3.48, 7.64], [0.38, 7.12, 10.82], [3.96, 6.98, 4.38], [10.17, 3.32, 10.07], [11.95, 0.66, 12.41], [10.78, 5.88, 1.17], [7.77, 9.84, 8.33], [13.2, 5.92, 7.5], [11.28, 11.08, 1.59], [14.21, 5.22, 4.76], [9.9, 13.1, 0.14], [3.49, 9.42, 5.73], [12.55, 10.27, 9.57], [4.84, 12.76, 12.23], [6.53, 7.45, 7.71], [6.46, 1.76, 8.31], [11.98, 7.51, 13.65], [12.38, 7.47, 10.68], [4.7, 13.42, 4.17], [14.36, 11.8, 11.05], [0.12, 6.15, 13.56], [0.69, 5.23, 1.91], [8.9, 5.82, 12.99], [6.13, 8.49, 13.77], [4.33, 1.1, 12.55], [4.13, 2.33, 0.09], [5.97, 4.04, 9.8], [2.67, 11.85, 3.0], [2.49, 14.08, 7.85], [0.97, 13.94, 5.23], [13.19, 13.17, 1.49], [7.99, 11.8, 13.6], [0.58, 0.17, 14.8], [14.29, 2.65, 0.26], [0.31, 8.41, 7.98], [3.48, 7.05, 11.12], [8.81, 8.29, 11.24], [2.88, 0.27, 1.48], [5.33, 13.4, 8.51]]}}, "density": {"method": "The volume that VASP's r²SCAN+rVV10 gave after the learned potential's quench.", "known_error": "It was about 4% under the measured density in 32 chalcogenide glasses and films.", "g_per_cm3": 5.06}, "thermal_conductivity": {"method": "Calculated by the harmonic theory of Allen and Feldman, in r²SCAN+rVV10 without spin, by our plane-wave PAW DFT code. That relaxed the cell's atoms again at its volume, to 0.003 eV/Å, and found its force constants by perturbation theory, at 300 eV and Γ. They were interpolated to 4×4×4 wavevectors. The long-ranged forces of the Born charges are left out in this cell, where the filled and empty levels at that k-point, which may be a defect's, lie within 0.5 eV, and the levels there are smeared by 0.05 eV. A mode's diffusivity sums its couplings to the others by the heat flux, and we gave that sum's delta function a Gaussian's standard deviation of 0.32 meV, which is four spacings of the lower half of the modes. The modes have Bose–Einstein statistics, and the structure is frozen at every temperature. Anharmonicity, the long free paths of sound waves, any electrons' heat and a film's interfaces are left out.", "known_error": "It usually reads low, and it failed its check on changes. For about 35 chalcogenide glasses and films at room temperature, it gave a median of about 0.75 of the measured value, and 0.6 to 1.15 for eight in ten. Most bulk selenides read about 0.7, as did Ge₂Sb₂Te₅, the best-measured film, while one laboratory's films and two Te-rich glasses mostly read high. It followed the changes among bulk Ge–Ga–Se glasses, but among like tellurides it did worse than assuming none. Other temperatures are unchecked, and many such glasses soften or crystallise below 600 K.", "at_300_k_w_per_m_k": 0.138, "along_x_y_and_z_at_300_k_w_per_m_k": [0.146, 0.139, 0.128], "by_temperature_w_per_m_k": {"100 K": 0.127, "150 K": 0.133, "200 K": 0.136, "250 K": 0.137, "300 K": 0.138, "400 K": 0.138, "500 K": 0.139, "600 K": 0.139}}, "run_times": ["r²SCAN+rVV10 relaxation, perturbation theory and Allen–Feldman sums in our DFT code (100 atoms): 1,011 s on 16 vCPUs (AMD EPYC)."]}